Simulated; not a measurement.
{"formula": "Hf3TiN2", "space_group": "Amm2", "property": "surface energy and work function", "of": {"face": "(0 1 1)", "terminations": ["half a plane of Hf, with Hf at 0.48 Å, N at 1.60 Å and Hf at 2.64 Å beneath it as cut", "half a plane of Hf, with N at 1.13 Å and Ti at 2.11 Å beneath it as cut"]}, "method": {"name": "r²SCAN on a slab", "program": "dft", "known_error": "In our r²SCAN tests, work functions were 0.2 eV too low on average and up to 0.7 (37 faces of 16 crystals), and five elements' mean surface energies within 21% of measurement; compounds' are untested."}, "notes": ["The surface stress is rough: in our test on one face of a metal, it went from 0.8 to 1.9 N/m with the mesh and the thickness.", "The cut leaves half of one plane on each side, and a face that ends in a whole plane can have very different values.", "The slab's two sides differ, so its energy and stress are their means, and any pair of numbers is in the order of the terminations.", "The slab is bare and stoichiometric. A learned potential (PET-OMat) chose its cut and starting positions, from which r²SCAN relaxed it, with its middle held. A reconstruction may have been missed, and no other thickness was tried.", "The values leave out spin–orbit coupling."], "structure": {"cell": {"a": 3.198, "b": 7.536, "c": 7.269}, "sites": [["Hf", "2a", 0, 0, 0], ["Hf", "4e", 0.5, 0.2068, 0.298], ["Ti", "2a", 0, 0, 0.5968], ["N", "2a", 0, 0, 0.3058], ["N", "2b", 0.5, 0, 0.7848]], "relaxed_in": "r²SCAN", "starting_structure": "a calculated one from the Open Quantum Materials Database", "slab": {"atoms": 36, "thickness_A": 15.7, "surface_cell": {"a": 3.2, "b": 10.47, "gamma": 90.0}}}, "values": {"mean_surface_energy_J_per_m2": 2.58, "work_function_eV": [3.88, 3.7], "mean_tensile_surface_stress_averaged_over_directions_N_per_m": 3.0, "outer_atoms_move_out_from_slab_middle_A": [{"Hf": 0.14}, {"Hf": -0.2}]}, "ground_state": {"method": "r²SCAN", "program": "dft", "energy_above_hull_meV_per_atom": 35, "magnetic_order": "none"}, "notes_on_the_results": {"notes": ["The cut breaks 29.9 Hf–Hf (3.10 to 3.69 Å), 14.9 Hf–N (2.21 to 2.24 Å) and 14.9 Hf–Ti (2.93 to 3.09 Å) bonds per nm², for the two new faces together.", "Another cut of this face gives 2.78 J/m², as the mean of its two sides.", "Another cut of this face gives 2.57 J/m², as the mean of its two sides."]}, "run_times": {"this_property": ["The learned potential PET-OMat, first guess at the structure, which DFT may not use (6 atoms): 8 s on 4 vCPUs (AMD EPYC).", "The learned potential PET-OMat, screening and relaxations of candidate slabs, 3 runs (at most 112 atoms): from 33 s (1 face) to 3.2 min (13 faces) on 16 vCPUs, summing to 4.6 min.", "r²SCAN relaxation in a fixed cell (24 atoms, 60 k-points, cell with vacuum, 5 steps): 44 s on 16 vCPUs (AMD EPYC).", "r²SCAN single point, 3 runs: from 93 s to 2.0 min (both of those: 6 atoms, 2,448 k-points) on 4 vCPUs, summing to 5.5 min.", "r²SCAN relaxation in a fixed cell, 4 runs (cell with vacuum): from 38 s (24 atoms, 60 k-points, 6 steps) to 2.6 min (36 atoms, 48 k-points, 8 steps) on 16 vCPUs (AMD EPYC), summing to 5.5 min.", "r²SCAN single point, 7 runs: from 23 s (6 atoms, 2,431 k-points) to 1.8 min (36 atoms, 99 k-points, cell with vacuum) on 16 vCPUs (AMD EPYC), summing to 6.5 min.", "Together these used 5.0 vCPU-hours.", "These runs were for 5 cuts of its faces together."]}}